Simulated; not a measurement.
{"formula": "SrPaS3", "space_group": "Pnma", "property": "relaxed structure and formation energy", "method": {"name": "r²SCAN", "program": "dft", "known_error": "On compounds of Pa to Cm in our tests, with or without rVV10, it missed over 50 measured formation enthalpies by 0.07 to 0.08 eV per atom and 147 volumes by 2.2% on average. Its competing phases and elements may have used any of our builds. Put on one zero, their energies agreed within 0.13 meV per atom in nine of ten, but about one magnetic run in fifty ended in another state."}, "notes": ["A learned potential took the relaxation's first steps, and DFT finished it. No distortion of lower symmetry was looked for, except any that an order of spins or orbitals brings, so the crystal may be unstable against one.", "The hull is built from a list of measured and predicted phases of these elements, in the same method. Most of those were relaxed by a learned potential and then loosely by DFT, which in a few left the potential's cell as it was.", "In our tests the cohesive energies of Th to Cm missed by up to 1 eV per atom.", "A label such as S1 counts that element's sites, in the structure's order.", "Our list of phases has no other structure of this formula, so none was compared.", "Few compounds of Pa have been made, so a missing competing phase is likelier than usual.", "A partly filled 5f shell has several states in r²SCAN, and a calculation can end in one that is up to 0.1 eV per atom above the lowest, with another gap and another ranking of the magnetic orders.", "The moments on protactinium are the spins alone, without the orbital moment, which opposes the spin and is usually as large or larger. The real moments on protactinium, and their order, may be quite different, or they may vanish.", "Protactinium has no stable isotope, so this crystal is radioactive.", "Its gap is called direct or indirect in the zone of the magnetic cell, which is twice as large as the crystal's primitive cell and folds its bands. r²SCAN puts the filled 5f levels of protactinium too high and the empty ones too low, so the real gap may be much wider than r²SCAN's.", "r²SCAN can choose the wrong magnetic order, or give one to a crystal that really has none."], "caution": "Some of these results are doubtful; see the notes after them.", "structure": {"cell": {"a": 7.585, "b": 4.163, "c": 15.785}, "sites": [["Sr", "4c", 0.1242, 0.25, 0.2081], ["Pa", "4c", 0.2613, 0.25, 0.9574], ["S", "4c", 0.0141, 0.25, 0.4063], ["S", "4c", 0.1658, 0.25, 0.7915], ["S", "4c", 0.3706, 0.25, 0.5553]], "relaxed_in": "r²SCAN", "before_relaxation": {"source": "a calculated one from the Alexandria database", "space_group": "Pnma", "cell": {"a": 7.552, "b": 4.099, "c": 15.896}, "sites": [["Sr", "4c", 0.1196, 0.25, 0.207], ["Pa", "4c", 0.2614, 0.25, 0.9584], ["S", "4c", 0.0126, 0.25, 0.4085], ["S", "4c", 0.1726, 0.25, 0.7932], ["S", "4c", 0.3732, 0.25, 0.5566]]}}, "values": {"formation_energy_eV_per_atom": -2.148, "energy_above_hull_meV_per_atom": 16, "cohesive_energy_eV_per_atom": 5.55, "band_gap_eV": 0.56, "gap_is_direct": true, "least_direct_gap_eV": 0.56, "density_g_per_cm3": 5.53, "volume_Å3_per_atom": 24.92, "magnetic_order": "antiferromagnetic", "kind_of_order_is_decided_in_this_method": true, "net_moment_μB_per_formula_unit": 0.0, "dimensions_of_bonding": 3, "is_polar": false, "nearest_neighbours_Å": {"Pa–S": 2.72, "Sr–S": 2.93}, "neighbours": {"Sr": "8 S at 2.93 to 3.47 Å", "Pa": "7 S at 2.72 to 2.97 Å", "S1": "3 Pa (2 at 2.81 and 1 at 2.88 Å) and 2 Sr at 3.24 and 3.47 Å", "S2": "1 Pa at 2.72 Å and 4 Sr (2 at 2.93 and 2 at 3.03 Å)", "S3": "3 Pa (2 at 2.78 and 1 at 2.97 Å) and 2 Sr at 3.19 Å"}, "lowest_mixture_of_other_formulas": [{"formula": "SrPa2S5", "space_group": "P2_1/c", "share_of_atoms": 0.8, "formation_energy_eV_per_atom": -2.088, "structure_is_by_analogy": true}, {"formula": "SrS", "space_group": "Fm-3m", "share_of_atoms": 0.2, "formation_energy_eV_per_atom": -2.464, "structure_is_from": "the Materials Project"}], "energy_above_that_mixture_meV_per_atom": 16}, "notes_on_the_results": {"notes": ["Through its 8 S, Sr shares faces with 4 Sr and 1 Pa, edges with 4 Pa, and corners with 4 Sr and 5 Pa. Through its 7 S, Pa shares a face with 1 Sr, edges with 4 Sr and 6 Pa, and corners with 5 Sr.", "The formation energy is relative to fcc Sr (ferromagnetic in r²SCAN, unlike the real metal; the moments lower that metal by about 8 meV per Sr atom), tetragonal Pa and orthorhombic S₈.", "Against the structure on which the magnetic orders were first compared, the lowest one's relaxation strains the crystal by up to 1.8% and shifts atoms by up to 0.05 Å.", "Its bands and formation energy have no values with spin–orbit coupling, since the further runs for that didn't find the crystal's gap again, even without the coupling. In r²SCAN their gaps are 0.39 eV with it and none without it, on their own k-mesh."]}, "run_times": {"relaxation_and_ground_state": ["The learned potential PET-MAD, first guess at the structure, which DFT may not use (20 atoms): 12 s on 4 vCPUs (AMD EPYC).", "r²SCAN single point, 2 runs (20 atoms): 34 s (80 k-points, light settings) and 77 s (24 k-points, spin-polarised) on 4 vCPUs (Intel Xeon).", "r²SCAN single point, 17 runs (spin-polarised): from 9 s (20 atoms, 96 k-points, light settings) to 2.5 min (40 atoms, 108 k-points) on 16 vCPUs, summing to 15 min.", "r²SCAN relaxation, 3 runs (spin-polarised): from 64 s (40 atoms, 24 k-points, 5 steps) to 2.0 min (20 atoms, 80 k-points, 6 steps) on 16 vCPUs (Intel Xeon), summing to 4.6 min.", "r²SCAN single point (40 atoms, 40 k-points, spin-polarised, light settings): 2.0 min on 16 vCPUs (Intel Xeon).", "r²SCAN single point with band energies, 4 runs (40 atoms, spin-polarised): from 74 s (18 k-points, bands at 13 k-points) to 6.7 min (108 k-points, bands at 83 k-points) on 16 vCPUs (Intel Xeon), summing to 18 min.", "r²SCAN+SOC single point with band energies (40 atoms, 18 k-points, bands at 13 k-points): 6.9 min on 16 vCPUs (Intel Xeon).", "Together these used 13 vCPU-hours."]}}